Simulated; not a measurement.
{"formula": "CoPt5", "space_group": "P4/mmm", "property": "plasma frequency and Fermi velocity", "method": {"name": "r²SCAN", "program": "The DFT code and BoltzTraP2 26.3.1", "known_error": "In our tests on 28 metals, its plasma frequencies missed the measured ones by 13% in the median and were mostly too high, most of all in the magnets Fe and FeSn, at 1.7 and 2.6 times the measured."}, "notes": ["BoltzTraP2 interpolated the bands from 1444 irreducible k-points. The sums over the Fermi surface are at 300 K, without spin–orbit coupling. The plasma frequency is Drude's, unscreened. All electrons are taken to have one mean free path λ, which isn't calculated. Correlations that make electrons heavier are left out.", "These are the figures of the magnetic order that is given, and can change much with that order.", "The remaining notes are on the crystal's structure and ground state.", "r²SCAN puts the magnetic metals Cr, Fe and Co too low in energy beside many of their compounds, so one that has been made can seem unstable, most of all where that element is among its competing phases.", "r²SCAN can give a metal moments that are too large, or that the real one lacks, and can choose the wrong order."], "values": {"plasma_frequency_eV": 6.82, "rms_fermi_velocity_1e5_m_per_s": 4.95, "resistivity_times_mean_free_path_1e-16_ohm_m2": 6.35, "lowest_plasma_frequency_eV": 5.23, "highest_plasma_frequency_eV": 7.48, "resistivity_times_mean_free_path_along_best_axis_1e-16_ohm_m2": 5.34, "resistivity_times_mean_free_path_along_worst_axis_1e-16_ohm_m2": 10.2, "spin_polarisation_of_current_percent": 14}, "structure": {"cell": {"a": 2.737, "c": 11.753}, "sites": [["Co", "1a", 0, 0, 0], ["Pt", "1d", 0.5, 0.5, 0.5], ["Pt", "2g", 0, 0, 0.3277], ["Pt", "2h", 0.5, 0.5, 0.1516]], "relaxed_in": "r²SCAN", "starting_structure": "a calculated one from the Alexandria database"}, "ground_state": {"method": "r²SCAN", "program": "dft", "energy_above_hull_meV_per_atom": 34, "magnetic_order": "ferromagnetic"}, "notes_on_the_results": {"notes": ["The plasma frequency is 7.48 eV in the ab plane and 5.23 along c, with a root mean square of 6.82.", "The resistivity times λ is 5.34 × 10⁻¹⁶ Ω m² in the ab plane and 10.2 along c, with a harmonic mean of 6.35.", "The mean plasma frequency is 5.14 eV for the majority spin and 4.48 eV for the minority spin, which add in squares. In these sums the two spins have 0.36 and 0.71 states per eV and atom, with root-mean-square velocities of 6.44 and 3.99 × 10⁵ m/s. With one relaxation time, the current's spin polarisation is 14%, in favour of the majority spin."]}, "run_times": {"this_property": ["r²SCAN single point with band energies, 9 runs (6 atoms, 1,296 k-points, spin-polarised): from 15 s (bands at 98 k-points) to 50 s (bands at 546 k-points) on 16 vCPUs, summing to 3.7 min.", "BoltzTraP2, band interpolation and Boltzmann transport, 4 runs (6 atoms, 27 bands): from 46 s (225 irreducible k-points) to 71 s (1,444 irreducible k-points) on 4 vCPUs (AMD EPYC), summing to 3.5 min.", "Together these used 73 vCPU-minutes."]}}